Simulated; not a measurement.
{"subject": "A step of wet etching: the Si–Si bond of Si(BH₃⁻)(SiH₃)(OH)–SiH₃, attacked in water by OH⁻, with 3 further water molecules", "context": "The cluster is a free molecule that stands for one site of silicon with boron, with no lattice to hold it. The etchant is met in TMAH, KOH and ammonia baths. Clusters and etchants are crossed systematically, so this needn't be a workable etch, and one step's rate isn't a film's etch rate.", "cluster_smiles": "[BH3-][Si:1](O)([SiH3])[SiH3:2]", "etchant_smiles": "[OH-:3]", "numbered_atoms": "1 is the centre, 2 leaves it, and 3 or an atom like it attacks. Protons on N, O, S and halogens are free to move, so the names are of the starting forms.", "total_charge": -2, "method": {"search": "A learned potential (OrbMol-v2), with a correction for the solvent that we fitted to DFT, searched at random for the complexes, intermediates and saddles, with protons passing directly or by way of the other molecules. It kept only paths on which the named etchant breaks the named bond, though a water may bind the centre too, and which leave the cluster's other bonds whole. So an attack by another of the molecules, on another bond or on a capping group may be faster. Most of that search ran on a quicker network that we taught to copy the potential, which then refined the lowest. All structures are closed shells, so no path by way of radicals, or of the solid's own electrons and holes, was searched.", "structures_and_vibrations": "B3LYP-D4 in PySCF, in a C-PCM continuum of water with SMD's radii (but at least 2 Å for metals), then converged the lowest candidates, followed each saddle downhill to both its ends by relaxations in short steps, and gave the vibrations, by differences of its forces. Its basis is def2-SVP on H to F, and def2-TZVP on heavier atoms without the main groups' f functions, with diffuse functions on N, chalcogens and halogens. Every structure, vibration and energy here is from DFT or beyond. ", "energies": "Final energies are single points by PySCF, in the def2-TZVPD basis with density fitting, in SMD's continuum of water at 25 °C, with SMD18's radii for Br and I and at least 2 Å for each metal. Elements past Kr have def2's scalar-relativistic core potentials, and there is no other relativity, no spin–orbit coupling and no counterpoise correction. The second continuum is C-PCM, with 1.2 times the van der Waals radii (1.32 Å for H, and at least 2.4 Å for metals) and no surface tensions. The values in a vacuum are on the same structures. There most ions with two or more negative charges don't bind their last electrons, which only the basis holds in. CCSD(T) is a composite estimate of its basis limit in a vacuum, with ωB97M-V's solvation energy added: Hartree–Fock in quadruple zeta, MP2's correlation extrapolated from triple and quadruple zeta (both by PySCF), and Psi4's DLPNO-CCSD(T) less its local MP2 in triple zeta, with its normal cut-offs, but for a tight one on pairs and looser ones on triples. The bases are jun-cc-pV(n+d)Z for H, B to F and Al to Cl, cc-pwCVnZ for the d block, and aug-cc-pwCVnZ less its highest diffuse shell for the heavier p block, with core potentials from Cu on. The d block's outer cores and the heavier p block's d shells are correlated, and other cores are frozen. On 14 small reactions of ours, the local approximation was 0.014 eV (0.6% of their mean size) from canonical CCSD(T) on average, and at most 0.04 eV (3%), and bound every complex a little too weakly.", "charges_and_bond_orders": "Charges, Wiberg's bond orders (both in intrinsic atomic orbitals) and frontier levels are ωB97M-V's in SMD. Atoms are numbered by their lines in that point's own structure, and angles are in degrees.", "free_energies": "A free energy adds to each method's energy the zero-point and thermal terms of a rigid rotor and harmonic oscillator, with Grimme's free-rotor entropy for soft modes, at 1 mol/L. Each state is the lowest arrangement that was found for it, with no symmetry number or entropy of conformers, so values are for one bond. Changes of conformer and of hydrogen bonds, the moves of protons away from an intermediate's centre or within the reactants' and products' complexes, and a metal's uptake of water are all taken to be fast.", "barriers_and_rates": "The barrier is the largest rise in free energy along the path, from the separate reactants, their complex, or any intermediate that is reached before that rise's top. B3LYP-D4, with estimated thermal terms, judges which minima off the path are so reached. But where such a minimum seemed deep enough to raise the barrier, and its way in lay within about 30 kJ/mol of that top, ωB97M-V at 25 °C settles it for all methods. Every method's barrier is along the path that is lowest by ωB97M-V, which needn't be its own lowest. Rates are Eyring's, with no tunnelling or recrossing. The continuum is that of pure water at 25 °C at every temperature, which is a rough stand-in for a hot or concentrated bath, and its own entropy is counted in the energy. Bringing molecules together costs a gas's entropy here, so a barrier from the separate reactants probably grows too fast with temperature, by roughly 15 kJ/mol in 100 K, and these rates give no reliable activation energy."}, "known_errors": "These calculations missed their check against measurements, in every method. On 31 measured rates of molecules in water, ωB97M-V's barriers are 13 kJ/mol (17%) off on average, which is over a hundredfold in rate. It orders 49 of 53 clearly different pairs of molecules' rates rightly, but its differences are about as far off as the measured ones are large. Against 19 etch rates of Si, Ge and their compounds, each taken as one site's barrier, it's 27 kJ/mol (30%) off, and orders only 16 of 21 clear pairs rightly, so it doesn't predict selectivities. Its 22 activation energies are 30 kJ/mol (51%) too low on average. No molecule tested an oxidation, fluoride's attack on Si, or any bond of Si or Ge but Si–O, and nothing tested HfO₂, ZrO₂, a low-k film or any III–V compound but AlN. For Si–Si and Si–H bonds, ωB97M-V's barriers are 4 kJ/mol (5%) off on average against five etch rates of silicon, in baths with no oxidant. Water's own path also runs in such a bath, so a barrier above water's doesn't mean that this etchant slows the step. In our own tests, three new searches in place of the one, with an earlier and less thorough way of following them up, moved 102 barriers by 4 kJ/mol (6%) on average, 13 of them by over 10, and by at most 26. Converging and vibrating the structures again in a triple-zeta basis on every atom moved 21 smaller cases' barriers by 1.2 kJ/mol (1.4%) on average, and by at most 4. The forces leave out the grid's response. Adding it, on a finer grid, moved 34 structures' free energies by 0.3 kJ/mol on average (0.4% of a typical barrier), and by at most 3.", "separate_reactants": {"about": "The zero of every level is the cluster alone at 1 mol/L, and the etchant together with its waters at 1 mol/L, each in the continuum.", "cluster": {"centre": "Si2", "centre's_charge": 0.69, "centre's_neighbours": [{"atoms": "Si2–Si5", "group": "SiH₃, which leaves", "length_ang": 2.366, "bond_order": 0.94, "charge": 0.3}, {"atoms": "Si2–B1", "group": "BH₃", "length_ang": 2.0, "bond_order": 1.02, "charge": -0.73, "angle_from_the_leaving_atom": 115}, {"atoms": "Si2–O3", "group": "OH", "length_ang": 1.711, "bond_order": 0.7, "charge": -0.91, "hydrogen_bonds_accepted": 0, "angle_from_the_leaving_atom": 107}, {"atoms": "Si2–Si4", "group": "SiH₃", "length_ang": 2.365, "bond_order": 0.94, "charge": 0.3, "angle_from_the_leaving_atom": 102}], "highest_filled_eV": -8.431, "lowest_empty_eV": 0.899}, "etchant_with_its_waters": {"molecules": "OH⁻ + 3 H₂O", "highest_filled_eV": -9.85}}, "mechanism": "associative: the centre takes a new group, and the bond breaks afterwards", "lowest_path_found": [{"point": "the reactants' complex", "molecules": "BSi₃H₉O²⁻ + 4 H₂O", "free_energy_at_25_C_kJ_per_mol": {"ωB97M-V": 11.0, "PBE0-D3(BJ)": 8.3, "r²SCAN-D4": 3.9, "LC-ωPBE-D3(BJ)": 14.1, "CCSD(T)": 11.2, "ωB97M-V in C-PCM": 11.8}, "energy_without_thermal_terms_by_ωB97M-V_kJ_per_mol": -51.6, "centre": "Si2", "centre's_charge": 0.71, "centre's_neighbours": [{"atoms": "Si2–Si5", "group": "SiH₃, which leaves", "length_ang": 2.376, "bond_order": 0.91, "charge": 0.26}, {"atoms": "Si2–B1", "group": "BH₃", "length_ang": 2.013, "bond_order": 0.99, "charge": -0.77, "angle_from_the_leaving_atom": 112}, {"atoms": "Si2–O3", "group": "O", "length_ang": 1.655, "bond_order": 0.83, "charge": -1.0, "hydrogen_bonds_accepted": 3, "angle_from_the_leaving_atom": 107}, {"atoms": "Si2–Si4", "group": "SiH₃", "length_ang": 2.375, "bond_order": 0.91, "charge": 0.27, "angle_from_the_leaving_atom": 100}]}, {"point": "saddle 1", "what": "Between the two ends of its descents, Si2–O7 forms.", "unstable_mode_per_cm": "130i", "that_mode_mostly_changes": ["Si2–O7"], "free_energy_at_25_C_kJ_per_mol": {"ωB97M-V": 73.6, "PBE0-D3(BJ)": 80.9, "r²SCAN-D4": 73.8, "LC-ωPBE-D3(BJ)": 86.4, "CCSD(T)": 82.6, "ωB97M-V in C-PCM": 70.1}, "energy_without_thermal_terms_by_ωB97M-V_kJ_per_mol": 1.5, "centre": "Si2", "centre's_charge": 0.79, "centre's_neighbours": [{"atoms": "Si2–Si5", "group": "SiH₃, which leaves", "length_ang": 2.45, "bond_order": 0.79, "charge": 0.17}, {"atoms": "Si2–B1", "group": "BH₃", "length_ang": 2.021, "bond_order": 0.99, "charge": -0.76, "angle_from_the_leaving_atom": 100}, {"atoms": "Si2–O3", "group": "OH", "length_ang": 1.733, "bond_order": 0.66, "charge": -0.88, "hydrogen_bonds_accepted": 1, "angle_from_the_leaving_atom": 89}, {"atoms": "Si2–Si4", "group": "SiH₃", "length_ang": 2.358, "bond_order": 0.92, "charge": 0.27, "angle_from_the_leaving_atom": 92}, {"atoms": "Si2–O7", "group": "OH", "length_ang": 2.204, "bond_order": 0.25, "charge": -0.88, "hydrogen_bonds_accepted": 2, "angle_from_the_leaving_atom": 167}]}, {"point": "intermediate 1", "what": "an adduct", "molecules": "BSi₃H₁₁O₂²⁻ + 3 H₂O", "free_energy_at_25_C_kJ_per_mol": {"ωB97M-V": 62.3, "PBE0-D3(BJ)": 72.2, "r²SCAN-D4": 66.0, "LC-ωPBE-D3(BJ)": 78.8, "CCSD(T)": 71.6, "ωB97M-V in C-PCM": 61.1}, "energy_without_thermal_terms_by_ωB97M-V_kJ_per_mol": -11.1, "centre": "Si2", "centre's_charge": 0.89, "centre's_neighbours": [{"atoms": "Si2–Si5", "group": "SiH₃, which leaves", "length_ang": 2.564, "bond_order": 0.66, "charge": 0.08}, {"atoms": "Si2–B1", "group": "BH₃", "length_ang": 2.023, "bond_order": 0.98, "charge": -0.77, "angle_from_the_leaving_atom": 95}, {"atoms": "Si2–O3", "group": "OH", "length_ang": 1.751, "bond_order": 0.62, "charge": -0.88, "hydrogen_bonds_accepted": 1, "angle_from_the_leaving_atom": 83}, {"atoms": "Si2–Si4", "group": "SiH₃", "length_ang": 2.362, "bond_order": 0.91, "charge": 0.24, "angle_from_the_leaving_atom": 86}, {"atoms": "Si2–O7", "group": "OH", "length_ang": 1.917, "bond_order": 0.41, "charge": -0.87, "hydrogen_bonds_accepted": 2, "angle_from_the_leaving_atom": 166}]}, {"point": "saddle 2", "what": "Between the two ends of its descents, Si2–Si5 breaks.", "unstable_mode_per_cm": "69i", "that_mode_mostly_changes": ["Si2–Si5"], "free_energy_at_25_C_kJ_per_mol": {"ωB97M-V": 58.8, "PBE0-D3(BJ)": 71.8, "r²SCAN-D4": 70.4, "LC-ωPBE-D3(BJ)": 82.1, "CCSD(T)": 69.0, "ωB97M-V in C-PCM": 55.6}, "energy_without_thermal_terms_by_ωB97M-V_kJ_per_mol": -8.7, "note": "By ωB97M-V, with the thermal terms, it lies under a neighbouring minimum, and so is no barrier from that side.", "centre": "Si2", "centre's_charge": 1.07, "centre's_neighbours": [{"atoms": "Si2–Si5", "group": "SiH₃, which leaves", "length_ang": 3.043, "bond_order": 0.28, "charge": -0.16}, {"atoms": "Si2–B1", "group": "BH₃", "length_ang": 2.012, "bond_order": 0.99, "charge": -0.78, "angle_from_the_leaving_atom": 85}, {"atoms": "Si2–O3", "group": "OH", "length_ang": 1.781, "bond_order": 0.56, "charge": -0.89, "hydrogen_bonds_accepted": 1, "angle_from_the_leaving_atom": 169}, {"atoms": "Si2–Si4", "group": "SiH₃", "length_ang": 2.347, "bond_order": 0.92, "charge": 0.25, "angle_from_the_leaving_atom": 76}, {"atoms": "Si2–O6", "group": "OH", "length_ang": 1.724, "bond_order": 0.65, "charge": -0.88, "hydrogen_bonds_accepted": 1, "angle_from_the_leaving_atom": 80}]}, {"point": "intermediate 2", "what": "an intermediate with the bond broken and a new group on the centre", "molecules": "BSi₂H₈O₂⁻ + SiH₃⁻ + 3 H₂O", "free_energy_at_25_C_kJ_per_mol": {"ωB97M-V": 10.9, "PBE0-D3(BJ)": 23.5, "r²SCAN-D4": 19.0, "LC-ωPBE-D3(BJ)": 35.4, "CCSD(T)": 19.2, "ωB97M-V in C-PCM": 5.2}, "energy_without_thermal_terms_by_ωB97M-V_kJ_per_mol": -53.5, "centre": "Si2", "centre's_charge": 1.15, "centre's_neighbours": [{"atoms": "Si2–Si5", "group": "SiH₃, which leaves", "length_ang": 4.28, "bond_order": 0, "charge": -0.29}, {"atoms": "Si2–B1", "group": "BH₃", "length_ang": 1.987, "bond_order": 1.0, "charge": -0.79, "angle_from_the_leaving_atom": 81}, {"atoms": "Si2–O3", "group": "OH", "length_ang": 1.698, "bond_order": 0.71, "charge": -0.89, "hydrogen_bonds_accepted": 1, "angle_from_the_leaving_atom": 46}, {"atoms": "Si2–Si4", "group": "SiH₃", "length_ang": 2.375, "bond_order": 0.91, "charge": 0.27, "angle_from_the_leaving_atom": 145}, {"atoms": "Si2–O7", "group": "OH", "length_ang": 1.699, "bond_order": 0.7, "charge": -0.9, "hydrogen_bonds_accepted": 1, "angle_from_the_leaving_atom": 94}]}, {"point": "saddle 3", "what": "Between the two ends of its descents, H23 moves from O8 to Si5.", "unstable_mode_per_cm": "1171i", "that_mode_mostly_changes": ["O8–H23", "Si5–H23"], "free_energy_at_25_C_kJ_per_mol": {"ωB97M-V": 19.6, "PBE0-D3(BJ)": 26.6, "r²SCAN-D4": 12.4, "LC-ωPBE-D3(BJ)": 37.1, "CCSD(T)": 28.9, "ωB97M-V in C-PCM": 17.4}, "energy_without_thermal_terms_by_ωB97M-V_kJ_per_mol": -26.4, "centre": "Si2", "centre's_charge": 1.18, "centre's_neighbours": [{"atoms": "Si2–Si5", "group": "SiH₃, which leaves", "length_ang": 4.121, "bond_order": 0, "charge": 0.0}, {"atoms": "Si2–B1", "group": "BH₃", "length_ang": 1.994, "bond_order": 0.99, "charge": -0.8, "angle_from_the_leaving_atom": 81}, {"atoms": "Si2–O3", "group": "OH", "length_ang": 1.698, "bond_order": 0.71, "charge": -0.94, "hydrogen_bonds_accepted": 0, "angle_from_the_leaving_atom": 103}, {"atoms": "Si2–Si4", "group": "SiH₃", "length_ang": 2.389, "bond_order": 0.88, "charge": 0.22, "angle_from_the_leaving_atom": 141}, {"atoms": "Si2–O8", "group": "OH", "length_ang": 1.672, "bond_order": 0.76, "charge": -0.93, "hydrogen_bonds_accepted": 2, "angle_from_the_leaving_atom": 42}], "other_changing_bonds": [{"atoms": "Si5–H23", "length_ang": 1.832, "bond_order": 0.56}, {"atoms": "O8–H23", "length_ang": 1.25, "bond_order": 0.38}], "other_imaginary_modes_counted_as_real_per_cm": ["6i"]}, {"point": "the products' complex", "molecules": "BSi₂H₇O₂²⁻ + SiH₄ + 3 H₂O", "free_energy_at_25_C_kJ_per_mol": {"ωB97M-V": -76.8, "PBE0-D3(BJ)": -51.7, "r²SCAN-D4": -67.6, "LC-ωPBE-D3(BJ)": -62.0, "CCSD(T)": -69.7, "ωB97M-V in C-PCM": -67.3}, "energy_without_thermal_terms_by_ωB97M-V_kJ_per_mol": -125.5, "centre": "Si2", "centre's_charge": 1.21, "centre's_neighbours": [{"atoms": "Si2–Si5", "group": "SiH₄, which leaves", "length_ang": 4.453, "bond_order": 0, "charge": 0.57}, {"atoms": "Si2–B1", "group": "BH₃", "length_ang": 1.997, "bond_order": 0.98, "charge": -0.82}, {"atoms": "Si2–O3", "group": "OH", "length_ang": 1.719, "bond_order": 0.67, "charge": -0.93, "hydrogen_bonds_accepted": 0}, {"atoms": "Si2–Si4", "group": "SiH₃", "length_ang": 2.402, "bond_order": 0.84, "charge": 0.19}, {"atoms": "Si2–O8", "group": "O", "length_ang": 1.637, "bond_order": 0.86, "charge": -1.02, "hydrogen_bonds_accepted": 3}]}], "barrier": {"at_25_C_kJ_per_mol": {"ωB97M-V": 73.6, "PBE0-D3(BJ)": 80.9, "r²SCAN-D4": 73.8, "LC-ωPBE-D3(BJ)": 86.4, "CCSD(T)": 82.6, "ωB97M-V in C-PCM": 70.1}, "range_over_the_methods_kJ_per_mol": 16.3, "that_range_as_percent_of_ωB97M-V's_barrier": 22, "by_ωB97M-V_it_runs": "from the separate reactants to saddle 1", "its_parts_by_ωB97M-V_kJ_per_mol": {"energy_in_a_vacuum": 196.5, "the_continuum": -195.0, "zero_point_energy": 13.6, "thermal_enthalpy": -3.7, "minus_T_times_entropy": 62.2}, "the_same_rise_by_the_structures'_B3LYP-D4_kJ_per_mol": 89.2}, "rates": [{"celsius": 25, "barrier_by_ωB97M-V_kJ_per_mol": 73.6, "log10_of_the_rate_per_second_with_1_mol_per_L_of_etchant": {"ωB97M-V": -0.1, "PBE0-D3(BJ)": -1.4, "r²SCAN-D4": -0.1, "LC-ωPBE-D3(BJ)": -2.3, "CCSD(T)": -1.7, "ωB97M-V in C-PCM": 0.5}, "log10_of_the_dilute_rate_constant_from_the_separate_reactants_by_ωB97M-V_L_per_mol_s": -0.1}, {"celsius": 80, "barrier_by_ωB97M-V_kJ_per_mol": 84.9, "log10_of_the_rate_per_second_with_1_mol_per_L_of_etchant": {"ωB97M-V": 0.3, "PBE0-D3(BJ)": -0.8, "r²SCAN-D4": 0.3, "LC-ωPBE-D3(BJ)": -1.6, "CCSD(T)": -1.0, "ωB97M-V in C-PCM": 0.8}}], "another_path": {"mechanism": "direct: no adduct of the new group was found to lie on the path", "points": ["the reactants' complex", {"point": "saddle 4", "what": "Between the two ends of its descents, Si2–O7 forms and Si2–Si5 breaks.", "unstable_mode_per_cm": "144i", "that_mode_mostly_changes": ["Si2–O7"], "free_energy_at_25_C_kJ_per_mol": {"ωB97M-V": 75.9, "PBE0-D3(BJ)": 83.0, "r²SCAN-D4": 75.3, "LC-ωPBE-D3(BJ)": 87.1, "CCSD(T)": 84.2, "ωB97M-V in C-PCM": 75.9}, "energy_without_thermal_terms_by_ωB97M-V_kJ_per_mol": 9.1, "centre": "Si2", "centre's_charge": 0.76, "centre's_neighbours": [{"atoms": "Si2–Si5", "group": "SiH₃, which leaves", "length_ang": 2.441, "bond_order": 0.83, "charge": 0.18}, {"atoms": "Si2–B1", "group": "BH₃", "length_ang": 2.016, "bond_order": 1.0, "charge": -0.75, "angle_from_the_leaving_atom": 99}, {"atoms": "Si2–O3", "group": "OH", "length_ang": 1.736, "bond_order": 0.66, "charge": -0.86, "hydrogen_bonds_accepted": 1, "angle_from_the_leaving_atom": 97}, {"atoms": "Si2–Si4", "group": "SiH₃", "length_ang": 2.352, "bond_order": 0.93, "charge": 0.3, "angle_from_the_leaving_atom": 95}, {"atoms": "Si2–O7", "group": "OH", "length_ang": 2.324, "bond_order": 0.19, "charge": -0.88, "hydrogen_bonds_accepted": 2, "angle_from_the_leaving_atom": 169}]}, "intermediate 2", "saddle 3", "the products' complex"], "barrier_at_25_C_kJ_per_mol": {"ωB97M-V": 75.9, "PBE0-D3(BJ)": 83.0, "r²SCAN-D4": 75.3, "LC-ωPBE-D3(BJ)": 87.1, "CCSD(T)": 84.2, "ωB97M-V in C-PCM": 75.9}}, "net_reaction": {"about": "That bond's reaction with the neutral reagent, between separate molecules in the continuum with no explicit water, each at 1 mol/L but for water, which is pure. Against eight measured equilibria, ωB97M-V's net reactions are 28 kJ/mol (109%) too favourable for the four in which HF replaces a borate's OH, and 6 (47%) off on average for the rest.", "smiles": "O + [BH3-][Si](O)([SiH3])[SiH3] >> [BH3-][Si](O)(O)[SiH3] + [SiH4]", "free_energy_at_25_C_kJ_per_mol": {"ωB97M-V": -102.6, "PBE0-D3(BJ)": -80.0, "r²SCAN-D4": -93.3, "LC-ωPBE-D3(BJ)": -88.9, "CCSD(T)": -95.8, "ωB97M-V in C-PCM": -104.9}, "energy_without_thermal_terms_by_ωB97M-V_kJ_per_mol": -87.0}, "starts_in_the_search": 9118, "doubts": ["With a charge of -2, the continuum's errors are likely to be much larger than usual."], "series": ["Si(SiH₃)(OH)R–SiH₃, in which what changes is the group R on the centre", "Si(BH₃⁻)(SiH₃)(OH)–SiH₃ with each etchant"], "structures_ang": {"the separate cluster": ["B 1.246 1.333 1.239", "Si 0.284 0.367 -0.224", "O 0.659 1.012 -1.764", "Si -2.073 0.405 -0.034", "Si 0.738 -1.952 -0.334", "H 2.466 1.209 1.079", "H 0.921 2.526 1.223", "H 0.902 0.811 2.307", "H 0.239 0.589 -2.528", "H -2.618 1.793 0.061", "H -2.786 -0.239 -1.179", "H -2.529 -0.309 1.197", "H 2.199 -2.247 -0.440", "H 0.256 -2.656 0.892", "H 0.095 -2.642 -1.494"], "the reactants' complex": ["B -2.609 -0.818 -0.434", "Si -0.613 -0.692 -0.202", "O 0.099 0.745 -0.611", "Si 0.530 -2.412 -1.373", "Si 0.052 -1.201 2.022", "O 2.676 0.844 -0.358", "O -0.848 1.733 -2.848", "O -0.382 2.684 1.061", "O 2.223 2.270 2.012", "H -2.894 -0.586 -1.620", "H -2.987 -1.958 -0.129", "H -3.159 0.018 0.299", "H -0.483 1.348 -1.987", "H 0.100 -3.785 -0.957", "H 2.019 -2.398 -1.206", "H 0.311 -2.366 -2.855", "H 1.530 -1.214 2.258", "H -0.428 -2.548 2.468", "H -0.491 -0.239 3.033", "H 2.978 -0.070 -0.247", "H -1.734 1.349 -2.921", "H 1.284 2.476 1.803", "H -0.244 1.921 0.402", "H -1.096 2.387 1.644", "H 1.665 0.773 -0.487", "H 2.504 1.739 1.233"], "saddle 1": ["B 2.546 0.949 -0.089", "Si 0.573 0.598 -0.350", "O -0.614 1.121 0.800", "Si -0.123 -0.946 -1.990", "Si -0.016 2.508 -1.769", "O 0.191 -0.197 3.344", "O 0.618 -1.149 0.993", "O -1.531 -2.602 0.978", "O -3.026 -0.252 0.649", "H 2.996 1.605 -1.040", "H 3.190 -0.104 0.037", "H 2.651 1.621 0.951", "H -0.455 0.761 1.693", "H -1.609 -1.100 -2.092", "H 0.397 -2.346 -1.867", "H 0.301 -0.499 -3.357", "H 0.295 3.842 -1.139", "H 0.739 2.570 -3.069", "H -1.449 2.689 -2.209", "H -0.545 -0.710 3.710", "H 1.451 -1.601 0.801", "H 0.439 -0.673 2.479", "H -0.651 -2.086 0.945", "H -1.513 -3.193 0.212", "H -2.619 -1.144 0.737", "H -2.236 0.337 0.641"], "intermediate 1": ["B 2.379 1.360 -0.405", "Si 0.597 0.412 -0.277", "O -0.682 0.913 0.807", "Si 0.110 -1.314 -1.814", "Si -0.593 1.984 -1.915", "O 0.485 0.023 3.535", "O 1.062 -0.830 1.106", "O -1.008 -2.571 1.461", "O -2.910 -0.601 0.540", "H 2.564 1.848 -1.530", "H 3.310 0.582 -0.128", "H 2.362 2.277 0.436", "H -0.495 0.690 1.736", "H -1.355 -1.596 -1.972", "H 0.717 -2.673 -1.594", "H 0.564 -0.918 -3.186", "H -0.509 3.428 -1.463", "H -0.044 2.094 -3.321", "H -2.081 1.872 -2.197", "H -0.111 -0.648 3.899", "H 1.941 -1.194 0.926", "H 0.810 -0.369 2.673", "H -0.209 -1.996 1.334", "H -1.748 -1.999 1.173", "H -3.023 -0.791 -0.403", "H -2.132 0.018 0.579"], "saddle 2": ["B 0.195 -3.049 -0.548", "Si 0.143 -1.122 0.028", "O 1.338 -1.011 1.344", "Si 0.892 0.546 -1.444", "Si -2.113 -0.847 -1.995", "O -1.113 -0.521 1.045", "O -1.978 2.090 0.895", "O 0.512 3.365 1.207", "O 2.124 1.391 2.183", "H 0.287 -3.138 -1.778", "H -0.831 -3.628 -0.163", "H 1.188 -3.580 -0.017", "H 2.052 -1.657 1.240", "H 0.066 1.785 -1.536", "H 1.002 -0.002 -2.830", "H 2.280 1.079 -1.157", "H -3.204 -1.783 -1.468", "H -2.004 -1.459 -3.393", "H -3.046 0.311 -2.377", "H -0.836 -0.553 1.975", "H -1.706 1.142 0.888", "H -1.128 2.574 0.989", "H 0.860 3.577 0.328", "H 1.104 2.645 1.545", "H 1.846 0.477 1.887", "H 2.070 1.369 3.150"], "intermediate 2": ["B -2.211 -1.684 -0.071", "Si -0.978 -0.305 0.656", "O -0.564 0.959 -0.398", "Si -1.731 0.941 2.533", "Si 0.185 -0.098 -3.458", "O 2.272 0.807 2.211", "O 0.485 -1.009 1.154", "O 1.315 2.686 0.472", "O 1.870 -2.271 -0.874", "H -3.242 -1.127 -0.470", "H -2.489 -2.487 0.829", "H -1.655 -2.272 -1.008", "H -0.359 0.684 -1.349", "H -2.014 0.065 3.711", "H -0.763 1.974 3.010", "H -3.005 1.669 2.251", "H -0.912 -0.658 -4.363", "H 1.017 0.549 -4.566", "H 1.004 -1.395 -3.391", "H 3.183 0.568 1.982", "H 1.913 2.881 -0.266", "H 1.369 -1.826 -0.150", "H 1.148 -0.400 1.563", "H 0.619 2.086 0.090", "H 2.035 1.544 1.593", "H 1.512 -1.882 -1.692"], "saddle 3": ["B 0.292 1.755 -2.188", "Si -0.341 0.252 -1.039", "O -2.036 0.253 -0.937", "Si 0.197 -1.921 -1.871", "Si 0.747 2.898 1.927", "O -2.984 -1.932 0.554", "O -0.856 -1.504 2.195", "O 0.264 0.200 0.518", "O 2.594 -1.058 0.971", "H -0.195 1.643 -3.323", "H 1.529 1.707 -2.261", "H -0.053 2.838 -1.690", "H -2.430 -0.502 -0.446", "H -0.495 -2.254 -3.158", "H 1.655 -2.088 -2.165", "H -0.145 -3.046 -0.943", "H -0.381 3.906 1.839", "H 1.902 3.728 1.404", "H 1.033 2.929 3.415", "H -2.225 -1.884 1.190", "H -0.399 -0.858 1.573", "H -0.249 -2.256 2.267", "H 0.453 1.294 1.093", "H -2.824 -2.737 0.038", "H 3.203 -0.785 0.269", "H 1.745 -0.578 0.767"], "the products' complex": ["B 0.436 2.326 0.595", "Si 1.024 0.428 0.794", "O 2.559 0.411 1.569", "Si -0.322 -0.838 2.329", "Si -3.116 0.837 -0.794", "O 3.236 -2.018 -0.894", "O -0.337 -2.618 -0.885", "O 1.137 -0.480 -0.563", "O 0.606 0.810 -2.778", "H 0.409 2.888 1.701", "H 1.222 2.923 -0.160", "H -0.698 2.338 0.097", "H 2.956 -0.467 1.669", "H -0.462 -0.176 3.668", "H 0.212 -2.204 2.644", "H -1.730 -1.072 1.880", "H -4.385 0.179 -1.207", "H -3.247 1.281 0.614", "H -2.008 -0.133 -0.926", "H 2.430 -1.424 -0.756", "H 0.206 -1.777 -0.741", "H -1.257 -2.318 -0.859", "H 0.813 0.324 -1.913", "H 2.876 -2.916 -0.915", "H 0.322 1.691 -2.492", "H -2.881 2.005 -1.675"], "saddle 4": ["B 2.373 1.025 0.086", "Si 0.454 0.681 -0.430", "O -0.850 0.984 0.674", "Si -0.127 -0.909 -2.063", "Si 0.073 2.616 -1.868", "O 0.563 -0.414 3.261", "O 0.400 -1.283 0.812", "O -1.434 -3.068 0.889", "O -2.967 -0.734 1.092", "H 2.956 1.498 -0.902", "H 2.965 0.011 0.479", "H 2.353 1.880 0.986", "H -1.274 1.841 0.524", "H -0.142 -0.391 -3.472", "H -1.502 -1.453 -1.849", "H 0.781 -2.096 -2.111", "H 0.377 3.961 -1.264", "H 0.968 2.559 -3.071", "H -1.297 2.818 -2.461", "H 0.308 0.518 3.212", "H 1.265 -1.658 0.600", "H 0.507 -0.739 2.297", "H -1.336 -3.516 1.741", "H -0.656 -2.390 0.850", "H -2.549 -1.622 1.049", "H -2.209 -0.121 0.939"]}, "run_times": ["search by a learned potential (OrbMol-v2) plus a model of solvation (26 atoms): 955 s on 32 vCPUs (Intel Xeon).", "convergence of saddles, with the descents to their ends, by B3LYP-D4 in C-PCM water, in PySCF, 5 runs (26 atoms): 693 to 975 s each on 8 vCPUs (AMD EPYC, Intel Xeon).", "relaxation of the lowest candidates by B3LYP-D4 in C-PCM water, in PySCF, 4 runs (26 atoms): 382 to 578 s each on 8 vCPUs (AMD EPYC, Intel Xeon).", "vibrations by B3LYP-D4 in C-PCM water, in PySCF, 10 runs (15 to 26 atoms): 143 to 899 s each on 16 vCPUs (AMD EPYC, Intel Xeon).", "search by a learned potential (OrbMol-v2) plus a model of solvation, 3 runs (11 to 15 atoms): 21 to 298 s each on 16 vCPUs (AMD EPYC).", "relaxation of the lowest candidates by B3LYP-D4 in C-PCM water, in PySCF, 5 runs (3 to 15 atoms): 15 to 108 s each on 4 vCPUs (AMD EPYC).", "vibrations by B3LYP-D4 in C-PCM water, in PySCF, 4 runs (3 to 13 atoms): 7 to 165 s each on 4 vCPUs (AMD EPYC).", "search by a learned potential (OrbMol-v2) plus a model of solvation, 2 runs (3 to 5 atoms): 10 to 16 s each on 4 vCPUs (AMD EPYC).", "def2-TZVPD single points in PySCF, in four functionals in SMD water, and in ωB97M-V also in C-PCM and a vacuum, 13 runs (3 to 26 atoms): 18 to 864 s each on 4 vCPUs (AMD EPYC)."]}